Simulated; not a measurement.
{"formula": "CrPd9Sb2", "space_group": "P4/mmm", "property": "magnetic ground state among collinear orders", "method": {"name": "r²SCAN", "program": "dft", "known_error": "On metals of V to Ni other than oxides and halides in our tests, it told rightly whether a magnet has a net moment or is an antiferromagnet in 82 of 96, made strong magnets' net moments 14% too large on average, and gave moments to 13 of 22 that have no magnetic order. Its competing phases and elements may have used any of our builds. Put on one zero, their energies agreed within 0.13 meV per atom in nine of ten, but about one magnetic run in fifty ended in another state."}, "notes": ["The moments are spins alone, and a site's is that within a sphere whose radius is about 0.4 of its atom's shortest bond.", "The values with spin–orbit coupling rest on a further run, with no atom moved and the spins started along c. All the others leave it out.", "r²SCAN puts the magnetic metals Cr, Fe and Co too low in energy beside many of their compounds, so one that has been made can seem unstable, most of all where that element is among its competing phases.", "Plain r²SCAN's moments in the antiferromagnetic metals that we tested were about right where the measured ones are large, but 1 to 2 μB too high where those are about 2 μB or less. Plain r²SCAN also gives moments, small or large, to many metals that have no magnetic order."], "caution": "Some of these results are doubtful; see the notes after them.", "structure": {"cell": {"a": 3.982, "c": 11.934}, "sites": [["Cr", "1a", 0, 0, 0], ["Pd", "1c", 0.5, 0.5, 0], ["Pd", "2e", 0, 0.5, 0.5], ["Pd", "2h", 0.5, 0.5, 0.3339], ["Pd", "4i", 0, 0.5, 0.1621], ["Sb", "2g", 0, 0, 0.3243]], "relaxed_in": "r²SCAN", "starting_structure": "a calculated one from the Alexandria database"}, "values": {"magnetic_order": "antiferromagnetic", "kind_of_order_is_decided_in_this_method": true, "net_moment_μB_per_formula_unit": 0.0, "site_moments_μB": {"Cr": [3.54, -3.54]}, "with_spin_orbit": {"sizes_of_spin_moments_μB": {"Cr": 3.53}}, "without_it_on_the_same_k_points": {"sizes_of_spin_moments_μB": {"Cr": 3.54}}, "list_of_orders": [{"order": "the ground state's order (spins opposed in all of the Cr–Cr pairs at 3.98 Å and none at 11.92 Å)", "energy_meV_per_magnetic_atom": -19.7}, {"order": "spins opposed in all of the Cr–Cr pairs at 3.98 Å and all at 11.92 Å", "energy_meV_per_magnetic_atom": -18.3}, {"order": "parallel spins", "energy_meV_per_magnetic_atom": 0}, {"order": "spins opposed in none of the Cr–Cr pairs at 3.98 Å and all at 11.92 Å", "energy_meV_per_magnetic_atom": 18.0}]}, "ground_state": {"method": "r²SCAN", "program": "dft", "energy_above_hull_meV_per_atom": 34}, "notes_on_the_results": {"notes": ["By their coarse meshes of k-points, the list's energies can be several meV off.", "Spins are opposed in all of the Cr–Cr pairs at 3.98 Å and in none at 5.63 Å. The spins form alternating (110) layers, 2.8 Å apart.", "This is the lowest state found from six collinear starts. The list's distances and energies, per Cr, are from rougher runs with fewer k-points, on the structure relaxed from parallel spins. With the two compared states relaxed and with the full k-points, this state lies 19.5 meV per Cr below parallel spins. The list leaves out further states, from +30 up."]}}